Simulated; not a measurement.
{"formula": "KNa2AsO4", "space_group": "Pmn2_1", "property": "refractive index and optical absorption", "method": {"name": "r²SCAN by independent particles, moved to HSE06's gap, without excitons, local fields, phonons or spin–orbit coupling", "program": "dft", "known_error": "In our tests on 54 crystals with direct gaps over 1.2 eV, it missed the refractive index measured below the gap by 3% on average, while Abbe numbers were about a quarter too high, and absorption near the edge was often only half the measured."}, "notes": ["The remaining notes are on the crystal's structure and ground state.", "The gap in r²SCAN is typically 20 to 30% too narrow, by our tests."], "structure": {"cell": {"a": 8.109, "b": 5.521, "c": 5.508}, "sites": [["K", "2a", 0, 0.2409, 0], ["Na", "4b", 0.2486, 0.2956, 0.4892], ["As", "2a", 0, 0.8018, 0.4702], ["O", "2a", 0, 0.1062, 0.5166], ["O", "2a", 0, 0.749, 0.1661], ["O", "4b", 0.174, 0.6827, 0.5918]], "relaxed_in": "r²SCAN", "starting_structure": "a calculated one from the Alexandria database"}, "values": {"refractive_index_at_long_wavelengths": 1.56, "electronic_permittivity": 2.44, "refractive_index_at_589_nm": 1.58, "birefringence_at_long_wavelengths": 0.005, "birefringence_at_589_nm": 0.005, "abbe_number": 51, "onset_of_direct_absorption_at_1_per_μm_eV": 6.05, "onset_above_band_gap_eV": 0.6, "onset_of_direct_absorption_at_10_per_μm_eV": 6.46, "direct_absorption_at_589_nm_per_μm": 0, "efficiency_of_an_ideal_solar_cell_0.5_μm_thick_by_direct_absorption_percent": 0.0}, "ground_state": {"method": "r²SCAN", "program": "dft", "energy_above_hull_meV_per_atom": 9, "magnetic_order": "none"}, "notes_on_the_results": {"notes": ["Every transition is moved up by 1.15 eV, which makes the least direct gap 5.52 eV, as in HSE06. The band gap in HSE06 is 5.45 eV, and without phonons nothing is absorbed between the two.", "The transition across r²SCAN's least direct gap, at Γ, is weak: its Kane energy 2|p|²/m is 0.03 eV, as a mean over polarisations (0.00 along a, 0.03 along b and 0.05 along c). That is summed over the 2 transitions within about 0.03 eV of the lowest. The first transition at that point whose mean Kane energy is 1 eV or more lies 0.53 eV higher.", "Direct absorption that is under 1 per μm, but can still matter in a thick piece, begins at the least direct gap of 5.52 eV.", "Some polarisation reaches 1 per μm at 6.04 eV, and at 6.22 eV all of them do, a spread of 0.18 eV. By axis, it is first reached at 6.22 eV along a, 6.04 eV along b and 6.04 eV along c.", "Up to 13 eV, the mean ε₂, smoothed by 0.1 eV, has peaks of 2.1 at 8.9 eV, 2.3 at 11.5 eV and 3.6 at 12.8 eV.", "The onsets share the error of HSE06's gap. In our tests on crystals other than halides to which it gave 4 to 6 eV, HSE06 missed 14 measured band gaps by 0.4 eV on average, nearly always too narrow, and 28 edges of absorption by as much, either way.", "The remaining notes are on the crystal's structure and ground state.", "The crystal lies 9 meV per atom above another structure of this formula, one from OQMD in space group I-42m."]}, "run_times": {"this_property": ["HSE06 single point with band energies (16 atoms, 24 k-points, bands at 5 k-points): 15 s on 16 vCPUs (Intel Xeon).", "r²SCAN single point with independent-particle optics (16 atoms, 72 k-points, 36-point k-mesh for the optics, 118 bands, k·p interpolation between the k-points): 44 s on 4 vCPUs (Intel Xeon).", "r²SCAN single point with independent-particle optics (16 atoms, 72 k-points, 1 k-point for the optics, 30 empty bands): 24 s on 4 vCPUs (Intel Xeon).", "Together these used 8.5 vCPU-minutes."]}}